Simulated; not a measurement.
{"formula": "C10H8N8", "space_group": "P-1", "property": "effective masses", "method": {"name": "r²SCAN+rVV10 without spin–orbit coupling or phonons, as the bare bands' conductivity masses, averaged over each edge's carriers at 300 K", "program": "The DFT code and BoltzTraP2 26.3.1"}, "notes": ["A carrier's mass is the harmonic mean over directions.", "The distance to the next band is the least at one k-point, among the states within 0.1 eV of the edge.", "Values are capped at 50 mₑ. A heavier mass is only rough, and the interpolation's noise can make it far too light.", "Coordinates of k are in the reciprocal axes of the conventional cell.", "The remaining notes are on the crystal's structure and ground state.", "In a crystal of molecules, the gap in r²SCAN+rVV10 was typically 35 to 45% narrower than by G₀W₀ in our tests."], "values": {"electron_mass_mₑ": 14, "electron_masses_by_direction_mₑ": {"at 4° from the normal to the ab plane": 6.4, "at 16° from b": 23, "at 17° from the normal to the bc plane": "over 50"}, "electron_density_of_states_mass_mₑ": 16, "effective_density_of_conduction_states_at_300_K_per_cm3": 1.6e+21, "conduction_bottom_at": "near k = (0.3, 0.56, 0.47)", "distance_to_the_next_conduction_band_eV": 0.0, "hole_mass_mₑ": 3.4, "hole_masses_by_direction_mₑ": {"at 19° from the normal to the ab plane": 1.9, "at 19° from [1−10]": 3.6, "at 13° from [110]": 13}, "hole_density_of_states_mass_mₑ": 3.5, "effective_density_of_valence_states_at_300_K_per_cm3": 1.7e+20, "valence_top_at": "zone-boundary point k = (0.5, 0.5, 0.5)", "distance_to_the_next_valence_band_eV": 0.05}, "structure": {"cell": {"a": 6.16, "b": 6.502, "c": 12.774, "alpha": 83.64, "beta": 80.08, "gamma": 72.21}, "sites": [["C", "2i", 0.0112, 0.2429, 0.4998], ["C", "2i", 0.0689, 0.2304, 0.9648], ["C", "2i", 0.1246, 0.1926, 0.5897], ["C", "2i", 0.1423, 0.2243, 0.3939], ["C", "2i", 0.2221, 0.7167, 0.3033], ["C", "2i", 0.2378, 0.2361, 0.1085], ["C", "2i", 0.2394, 0.2211, 0.2225], ["C", "2i", 0.2639, 0.2536, 0.8973], ["C", "2i", 0.3343, 0.6747, 0.3924], ["C", "2i", 0.4323, 0.2644, 0.0405], ["H", "2i", 0.078, 0.7822, 0.0677], ["H", "2i", 0.195, 0.7806, 0.7687], ["H", "2i", 0.2687, 0.7144, 0.6416], ["H", "2i", 0.2711, 0.258, 0.8118], ["H", "2i", 0.3109, 0.1283, 0.5811], ["H", "2i", 0.3184, 0.6969, 0.2235], ["H", "2i", 0.423, 0.7189, 0.9268], ["H", "2i", 0.5207, 0.6229, 0.3845], ["N", "2i", 0.008, 0.2152, 0.6876], ["N", "2i", 0.0541, 0.2498, 0.3006], ["N", "2i", 0.0541, 0.2207, 0.0705], ["N", "2i", 0.1758, 0.6886, 0.7135], ["N", "2i", 0.2193, 0.6923, 0.4907], ["N", "2i", 0.3708, 0.18, 0.3725], ["N", "2i", 0.4307, 0.1769, 0.2664], ["N", "2i", 0.4457, 0.2721, 0.9355]], "relaxed_in": "r²SCAN+rVV10", "starting_structure": "a measured one from the Crystallography Open Database"}, "ground_state": {"method": "r²SCAN+rVV10", "program": "dft", "energy_above_hull_meV_per_atom": 288, "magnetic_order": "none"}, "notes_on_the_results": {"notes": ["The conduction band comes within 0.02 eV of its bottom at the zone-boundary point k = (0.5, 0.5, 0.5) too.", "Electrons, whose edge lies at a point near k = (0.3, 0.56, 0.47): 6.36 mₑ at 4° from the normal to the ab plane, 23.4 at 16° from b and 52 at 17° from the normal to the bc plane, with a harmonic mean of 13.7. Their band comes within 0.02 eV of that edge at the zone-boundary point k = (0.5, 0.5, 0.5), where the gap counts as direct. Their density-of-states mass, with all bands and valleys, is 16.2 mₑ. At the edge's own wavevector, the next band lies 0.08 eV higher. Among the states within 0.1 eV of the edge, that vertical distance falls to zero.", "The remaining notes are on the crystal's structure and ground state.", "Its volume ends 6% smaller than in the measured structure from which it began. The calculation leaves out thermal and zero-point expansion."], "on_the_method": {"known_error": "We have no test on crystals of molecules or on bands as narrow as its electrons' and holes', whose masses depend strongly on the functional, and whose real carriers often hop as small polarons."}}, "run_times": {"this_property": ["r²SCAN+rVV10 single point with band energies, 6 runs (52 atoms, 24 k-points): from 10 s (bands at 64 k-points) to 42 s (bands at 320 k-points) on 16 vCPUs (AMD EPYC), summing to 2.6 min.", "BoltzTraP2, band interpolation and Boltzmann transport (52 atoms, 10 bands, 587 irreducible k-points): 8 s on 4 vCPUs (AMD EPYC).", "Together these used 43 vCPU-minutes."]}}